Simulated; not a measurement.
{"formula": "AgAuGa2Te4", "space_group": "I-4", "property": "Bader charges", "method": {"name": "r²SCAN+rVV10, with Bader's analysis of the density", "program": "our DFT code", "known_error": "In our tests on over 100 crystals, our DFT code's and VASP's mean charges of an element differed by 0.01 e in the median, and by about 0.3 e at most, in perchlorates, where our DFT code's match a calculation with all the electrons."}, "notes": ["A Bader charge is not an oxidation state: in a salt it's usually smaller, and in an alloy it also counts how the atoms share the space.", "Our own script averages the atoms' charges, and gives any maximum of the density on a bond between two like atoms of a non-metal or metalloid to those atoms.", "The values leave out spin–orbit coupling.", "The remaining notes are on the crystal's structure and ground state.", "The ground state's two gaps alone don't show whether spin–orbit coupling has inverted the bands.", "r²SCAN+rVV10 puts Cu's and Ag's filled d levels too high, so such a compound's gap is typically 0.6 to 1.1 eV too narrow, and can close.", "With spin–orbit coupling a gap in r²SCAN+rVV10 is usually too narrow, unless the bands are inverted, so it needn't be nearer the real one than the gap without."], "values": {"mean_charges_e": {"Ag": 0.13, "Au": -0.24, "Ga": 0.69, "Te": -0.32}, "mean_basin_volumes_Å3": {"Ag": 24.7, "Au": 29.1, "Ga": 18.3, "Te": 37.0}}, "structure": {"cell": {"a": 6.271, "c": 12.132}, "sites": [["Ag", "2a", 0, 0, 0], ["Au", "2c", 0, 0.5, 0.25], ["Ga", "2b", 0, 0, 0.5], ["Ga", "2d", 0, 0.5, 0.75], ["Te", "8g", 0.2358, 0.2479, 0.6259]], "relaxed_in": "r²SCAN+rVV10", "starting_structure": "a calculated one from the Open Quantum Materials Database"}, "ground_state": {"method": "r²SCAN+rVV10", "program": "our DFT code", "energy_above_hull_meV_per_atom": 21, "magnetic_order": "none"}, "run_times": {"this_property": ["Our DFT code, r²SCAN+rVV10 single point with Bader charges (8 atoms, 144 k-points): 35 s on 4 vCPUs (AMD EPYC)."]}}